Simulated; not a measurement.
{"formula": "LaAu4Zn6", "space_group": "P-6m2", "property": "relaxed structure and formation energy", "method": {"name": "r²SCAN", "program": "our DFT code", "known_error": "On alloys and other crystals with few anions or none in our tests, it missed measured formation enthalpies by 0.05 eV per atom and volumes by 1.5% on average. Its competing phases and elements may have used any of our builds. Put on one zero, their energies agreed within 0.13 meV per atom in nine of ten, but about one magnetic run in fifty ended in another state."}, "notes": ["A learned potential took the relaxation's first steps, and DFT finished it. No distortion of lower symmetry was looked for, except any that an order of spins or orbitals brings, so the crystal may be unstable against one.", "The values with spin–orbit coupling rest on a further run, with no atom moved. All the others leave it out. In our tests on six compounds, our DFT code and VASP differed by 0.01 eV per atom on average in the coupling's effect on the formation energy.", "The hull is built from a list of measured and predicted phases of these elements, in the same method. Most of those were relaxed by a learned potential and then loosely by DFT, which in a few left the potential's cell as it was.", "In our tests the cohesive energies of 22 transition metals missed by 0.4 eV per atom on average, and a compound carries its elements' errors in proportion.", "The states at the Fermi level are averaged over about 0.1 eV.", "A label such as Au1 counts that element's sites, in the structure's order.", "The formation energy is relative to double hcp La, fcc Au and hcp Zn.", "Our list of phases has no other structure of this formula, so none was compared."], "structure": {"cell": {"a": 7.326, "c": 4.256}, "sites": [["La", "1a", 0, 0, 0], ["Au", "1c", "1/3", "2/3", 0], ["Au", "3k", 0.8021, 0.1979, 0.5], ["Zn", "3j", 0.5391, 0.4609, 0], ["Zn", "3k", 0.208, 0.792, 0.5]], "relaxed_in": "r²SCAN", "before_relaxation": {"source": "a calculated one from the Alexandria database", "space_group": "P-6m2", "cell": {"a": 7.477, "c": 4.246}, "sites": [["La", "1a", 0, 0, 0], ["Au", "1c", "1/3", "2/3", 0], ["Au", "3k", 0.8045, 0.1955, 0.5], ["Zn", "3j", 0.5389, 0.4611, 0], ["Zn", "3k", 0.2077, 0.7923, 0.5]]}}, "values": {"formation_energy_eV_per_atom": -0.427, "energy_above_hull_meV_per_atom": 10, "cohesive_energy_eV_per_atom": 2.83, "band_gap_eV": 0.0, "states_at_fermi_level_per_eV_per_atom": 0.41, "unenhanced_sommerfeld_coefficient_mJ_per_K2_per_mol_of_atoms": 0.97, "density_g_per_cm3": 11.07, "volume_Å3_per_atom": 17.98, "magnetic_order": "none", "formation_energy_with_spin_orbit_eV_per_atom": -0.445, "band_gap_with_spin_orbit_eV": 0.0, "states_at_fermi_level_with_spin_orbit_per_eV_per_atom": 0.4, "dimensions_of_bonding": 3, "is_polar": false, "nearest_neighbours_Å": {"Au–Zn": 2.58, "La–Au": 3.29}, "neighbours": {"La": "6 Au at 3.29 Å and 12 Zn (6 at 3.39 and 6 at 3.70 Å)", "Au1": "9 Zn (3 at 2.61 and 6 at 2.66 Å)", "Au2": "6 Zn (2 at 2.58 and 4 at 2.71 Å), 2 Au at 2.98 Å and 2 La at 3.29 Å", "Zn1": "5 Au (1 at 2.61 and 4 at 2.71 Å), 6 Zn (2 at 2.80 and 4 at 3.12 Å) and 2 La at 3.70 Å", "Zn2": "4 Au (2 at 2.58 and 2 at 2.66 Å), 6 Zn (2 at 2.75 and 4 at 3.12 Å) and 2 La at 3.39 Å"}, "lowest_mixture_of_other_formulas": [{"formula": "LaAu4Zn9", "space_group": "I4/mcm", "share_of_atoms": 0.727, "formation_energy_eV_per_atom": -0.386, "structure_is_by_analogy": true}, {"formula": "LaAu4Zn2", "space_group": "I4/mmm", "share_of_atoms": 0.273, "formation_energy_eV_per_atom": -0.572, "structure_is_by_analogy": true}], "energy_above_that_mixture_meV_per_atom": 10}, "notes_on_the_results": {"notes": ["The relaxed crystal is itself among the listed phases, one from Alexandria.", "No lower state came from starting with parallel spins."]}, "run_times": {"relaxation_and_ground_state": ["The learned potential PET-MAD, first guess at the structure, which DFT may not use (11 atoms): 17 s on 4 vCPUs (AMD EPYC).", "Our DFT code, r²SCAN single point, 5 runs (11 atoms): from 9 s (200 k-points, light settings) to 28 s (588 k-points) on 4 vCPUs (AMD EPYC), summing to 93 s.", "Our DFT code, r²SCAN relaxation, 2 runs (11 atoms): 14 s (225 k-points, 5 steps) and 14 s (588 k-points, 4 steps) on 16 vCPUs (AMD EPYC).", "Our DFT code, r²SCAN single point with band energies (11 atoms, 243 k-points, bands at 120 k-points): 17 s on 16 vCPUs (AMD EPYC).", "Our DFT code, r²SCAN single point with density of states (11 atoms, 112 k-points, 896-point k-mesh for the density of states): 30 s on 4 vCPUs (AMD EPYC).", "Our DFT code, r²SCAN+SOC single point with density of states (11 atoms, 112 k-points, 896-point k-mesh for the density of states): 30 s on 16 vCPUs (AMD EPYC).", "Together these used 29 vCPU-minutes."]}}